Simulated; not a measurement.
{"formula": "BaBi2Ta2O9", "space_group": "I4/mmm", "property": "electronic permittivity and Born charges", "method": {"name": "HSE06 perturbation theory, with the ions held, on the structure from r²SCAN", "program": "dft", "known_error": "In our tests of HSE06 on 19 crystals without moments, the electronic permittivity was typically 2% from the measured one, and at worst 35% too low."}, "notes": ["Those differ slightly, which adds to the error of any difference between the runs, and can by itself fail a check.", "The indices and the reflectance, at normal incidence, hold well below the gap and above the vibrations, and the polarisability is by Clausius and Mossotti's relation. A single permittivity is a mean over directions, and the single index and the reflectance follow from the mean electronic permittivity. The principal indices are listed lowest first, and the birefringence is their spread.", "Tensors have x along a and y in the plane of a and b, and a Born tensor is that of the atom at its site's listed position, with a row for each direction of the field. An element's sites are numbered in the structure's order.", "The values leave out spin–orbit coupling.", "The remaining notes are on the crystal's structure and ground state.", "A real form can lie above another if it is made at high pressure or temperature. DFT can also misrank two forms, as r²SCAN puts rutile above anatase, and hcp Co above bcc.", "With spin–orbit coupling a gap in r²SCAN is usually too narrow, so it needn't be nearer the real one than the gap without."], "caution": "Some of these results are doubtful; see the notes after them.", "structure": {"cell": {"a": 3.936, "c": 24.772}, "sites": [["Ba", "2a", 0, 0, 0], ["Bi", "4e", 0, 0, 0.2013], ["Ta", "4e", 0, 0, 0.411], ["O", "2b", 0, 0, 0.5], ["O", "4d", 0, 0.5, 0.25], ["O", "4e", 0, 0, 0.3357], ["O", "8g", 0, 0.5, 0.0816]], "relaxed_in": "r²SCAN", "starting_structure": "a calculated one from the Materials Project"}, "values": {"electronic_permittivity": 5.22, "refractive_index": 2.28, "principal_refractive_indices": [2.218, 2.316, 2.316], "birefringence": 0.098, "reflectance_below_the_gap": 0.153, "electronic_polarisability_Å3_per_formula_unit": 26.8, "electronic_permittivity_tensor": [[5.36, 0, 0], [0, 5.36, 0], [0, 0, 4.92]], "born_charges_e": [{"site": "Ba", "mean": 2.82, "tensor": [[2.8, 0, 0], [0, 2.8, 0], [0, 0, 2.85]]}, {"site": "Bi", "mean": 4.67, "tensor": [[5.19, 0, 0], [0, 5.19, 0], [0, 0, 3.63]]}, {"site": "Ta", "mean": 7.52, "tensor": [[7.61, 0, 0], [0, 7.61, 0], [0, 0, 7.35]]}, {"site": "O1", "mean": -3.12, "tensor": [[-2.29, 0, 0], [0, -2.29, 0], [0, 0, -4.78]]}, {"site": "O2", "mean": -2.88, "tensor": [[-3.24, 0, 0], [0, -3.24, 0], [0, 0, -2.15]]}, {"site": "O3", "mean": -2.91, "tensor": [[-2.23, 0, 0], [0, -2.23, 0], [0, 0, -4.27]]}, {"site": "O4", "mean": -3.13, "tensor": [[-5.85, 0, 0], [0, -1.74, 0], [0, 0, -1.8]]}]}, "ground_state": {"method": "r²SCAN", "program": "dft", "energy_above_hull_meV_per_atom": 17, "magnetic_order": "none"}, "notes_on_the_results": {"notes": ["The field's k-mesh was a little too coarse. So HSE06's response is corrected by two thirds of the change that r²SCAN shows from that mesh to a converged one, since HSE06's electronic permittivity changed by about that share in our tests. Uncorrected, the mean electronic permittivity is 5.16.", "The structure's stability wasn't tested in HSE06. In r²SCAN a vibration at Γ is imaginary, at 58i cm⁻¹.", "The remaining notes are on the crystal's structure and ground state.", "The crystal lies 17 meV per atom above another structure of this formula, one built by analogy with a form of BaBi₂Nb₂O₉, in space group Cmc2_1.", "Without spin–orbit coupling, a wide gap in r²SCAN of an oxide of Bi is typically within about 10% of the measured edge of absorption."]}, "run_times": {"this_property": ["HSE06 single point (14 atoms, 25 k-points): 12 s on 16 vCPUs (AMD EPYC).", "HSE06 DFPT permittivity and Born charges with their ground state (14 atoms, 25 k-points): 5.0 min on 16 vCPUs (AMD EPYC).", "r²SCAN DFPT permittivity and Born charges with their ground state (14 atoms, 25 k-points): 58 s on 4 vCPUs (AMD EPYC).", "r²SCAN DFPT permittivity and Born charges with their ground state (14 atoms, 100 k-points, further k-points of its own for the field's response): 14 s on 16 vCPUs (AMD EPYC).", "Together these used 91 vCPU-minutes."]}}